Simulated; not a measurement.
{"formula": "BaHgO2", "space_group": "R-3m", "property": "relaxed structure and formation energy", "method": {"name": "r²SCAN", "program": "our DFT code", "known_error": "On oxides and halides in our tests, it missed measured formation enthalpies by 0.07 eV per atom and volumes by 1% on average. Its competing phases and elements may have used one too. Put on one zero, their energies agreed within 0.13 meV per atom in nine of ten, but about one magnetic run in fifty ended in another state."}, "notes": ["A learned potential took the relaxation's first steps, and DFT finished it. No distortion of lower symmetry was looked for, except any that an order of spins or orbitals brings, so the crystal may be unstable against one.", "The values with spin–orbit coupling rest on a further run, with no atom moved. All the others leave it out. In our tests on six compounds, our DFT code and VASP differed by 0.01 eV per atom on average in the coupling's effect on the formation energy.", "The hull is built from a list of measured and predicted phases of these elements, in the same method. Most of those were relaxed by a learned potential and then loosely by DFT, which in a few left the potential's cell as it was.", "The formation energy is relative to bcc Ba, solid Hg and O₂ molecules.", "The gap in r²SCAN is typically 20 to 30% too narrow, by our tests."], "values": {"formation_energy_eV_per_atom": -1.778, "energy_above_hull_meV_per_atom": 0, "cohesive_energy_eV_per_atom": 3.82, "band_gap_eV": 2.89, "gap_is_direct": false, "least_direct_gap_eV": 3.08, "density_g_per_cm3": 6.44, "volume_Å3_per_atom": 23.83, "magnetic_order": "none", "formation_energy_with_spin_orbit_eV_per_atom": -1.792, "band_gap_with_spin_orbit_eV": 2.89, "least_direct_gap_with_spin_orbit_eV": 3.01, "dimensions_of_bonding": 3, "is_polar": false, "nearest_neighbours_Å": {"Hg–O": 1.96, "Ba–O": 2.7}, "neighbours": {"Ba": "6 O at 2.70 Å [BaO₆ octahedron, angles 80 to 100°]", "Hg": "2 O at 1.96 Å (180° apart)", "O": "1 Hg at 1.96 Å and 3 Ba at 2.70 Å"}, "lowest_mixture_of_other_formulas": [{"formula": "Ba2HgO3", "space_group": "C2/c", "share_of_atoms": 0.75, "formation_energy_eV_per_atom": -2.007, "structure_is_by_analogy": true}, {"formula": "HgO", "space_group": "Pnma", "share_of_atoms": 0.25, "formation_energy_eV_per_atom": -0.403, "structure_is_from": "the Materials Project"}], "energy_above_that_mixture_meV_per_atom": -171}, "measured": ["Measured on BaHgO2 (P6322): volume 20.59 Å³/atom (diffraction)."], "structure": {"cell": {"a": 4.125, "c": 19.403}, "sites": [["Ba", "3a", 0, 0, 0], ["Hg", "3b", 0, 0, 0.5], ["O", "6c", 0, 0, 0.3988]], "relaxed_in": "r²SCAN", "before_relaxation": {"source": "a calculated one from the Materials Project", "space_group": "R-3m", "cell": {"a": 4.16, "c": 19.509}, "sites": [["Ba", "3a", 0, 0, 0], ["Hg", "3b", 0, 0, 0.5], ["O", "6c", 0, 0, 0.3984]]}}, "notes_on_the_results": {"notes": ["Through its 6 O, Ba shares edges with 6 Ba. That count leaves out Hg.", "Only estimates put some other structures of this formula higher, so one may still be lower. They rest partly on a stored DFT result in our DFT code's r²SCAN+rVV10, shifted by a fit to the scale of our DFT code's r²SCAN, and partly on structures that a learned potential relaxed, and DFT didn't. The nearest are in space groups P6_322, P3_121 and Pnma, and are estimated to lie about 55, 110 and 120 meV per atom higher.", "The relaxed crystal is itself among the listed phases, one from the Materials Project, and the Materials Project or the COD lists a sample in its space group.", "No moments survive from a start with parallel spins.", "The band gap is indirect, from the zone-boundary point k = (0.5, 0, 0.5) to Γ. The least direct gap lies at the zone-boundary point k = (0.5, 0, 0.5). Here k is in the reciprocal axes of the conventional cell."]}, "run_times": {"relaxation_and_ground_state": ["Our DFT code, r²SCAN single point, 3 runs (4 atoms): from 4 s (108 k-points, spin-polarised) to 4 s (64 k-points) on 4 vCPUs (AMD EPYC), summing to 12 s.", "Our DFT code, r²SCAN relaxation (4 atoms, 108 k-points, 5 steps): 4 s on 4 vCPUs (AMD EPYC).", "Our DFT code, r²SCAN single point with band energies, 2 runs (4 atoms, 108 k-points): 3 s (bands at 20 k-points) and 8 s (bands at 68 k-points) on 4 vCPUs (AMD EPYC).", "Our DFT code, r²SCAN+SOC single point with band energies (4 atoms, 64 k-points, bands at 8 k-points): 6 s on 4 vCPUs (AMD EPYC).", "Together these used 2.2 vCPU-minutes."]}}